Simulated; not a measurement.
{"formula": "CaHfO3", "space_group": "P4/mbm", "property": "orbital make-up of the electronic states", "method": {"name": "r²SCAN, with Löwdin's projections of the states", "program": "our DFT code", "known_error": "In our tests on 61 crystals, our DFT code and VASP agreed within 0.05 eV on a centre and 1 point on a share nine times in ten, but another choice of orbitals often changes a share by 10 to 60% of itself, and typically moves a centre by 0.1 eV, or by 0.3 for an early metal's d and 0.7 for a metal's p."}, "notes": ["Our DFT code projects the states on free atoms' orbitals, made orthogonal by Löwdin's method, and our own script averages over energy, so counts and shares are approximate.", "A shell's centre is the mean energy of the middle 80% of its filled states, over all its element's atoms, and its marks are the means around their 10% and 90% points. Its count includes its share of the bonds, so a formally empty shell has one too.", "What a shell has below the lowest energy that is counted, as in the 2s bands of N, O and F, is left out, so its count can be short.", "Energies are from the valence-band top, and states are counted down to −12 eV. A shell may have gaps between its marks, so its centre is a mean and needn't be a level. Weight in a distant band can pull a mark far out, and the centre too.", "The shares of the highest filled and the lowest empty state are means over any states that are degenerate with them. Those within 0.3 eV can differ, since a flatter band nearby can outweigh that state.", "The rest of the states lies in shells that aren't named, such as most elements' outer s, or in no orbital, as between the atoms. Most metals' empty p shells aren't projected on, so their neighbours' counts and shares take in part of that weight.", "The empty d shell of Ca is projected on for the shares, and not for the counts.", "The d shell of Ca is wide enough to take in part of the neighbours' states, so its weight in the filled states can be too high.", "These states are calculated without spin–orbit coupling, which would split Hf 5d.", "The remaining notes are on the crystal's structure and ground state.", "The gap in r²SCAN is typically 20 to 30% too narrow, by our tests.", "With spin–orbit coupling a gap in r²SCAN is usually too narrow, so it needn't be nearer the real one than the gap without."], "caution": "The crystal's structure or ground state is in some doubt; see the notes after the results.", "structure": {"cell": {"a": 5.623, "c": 4.099}, "sites": [["Ca", "2c", 0, 0.5, 0.5], ["Hf", "2a", 0, 0, 0], ["O", "2b", 0, 0, 0.5], ["O", "4g", 0.1765, 0.6765, 0]], "relaxed_in": "r²SCAN", "starting_structure": "a calculated one from the Alexandria database"}, "values": {"filled_shells": {"Hf 5d": {"electrons_per_atom": 1.8, "centre_eV": -3.06, "lower_mark_eV": -4.0, "upper_mark_eV": -1.5}, "O 2p": {"electrons_per_atom": 5.1, "centre_eV": -1.95, "lower_mark_eV": -3.7, "upper_mark_eV": -0.5}}, "shares_within_0.3_eV_of_the_valence_band_top_percent": {"O 2p": 96, "Hf 5d": 1, "Ca 3d": 1, "the rest": 2}, "shares_within_0.3_eV_of_the_conduction_band_bottom_percent": {"Hf 5d": 72, "Ca 3d": 25, "O 2p": 3, "the rest": 1}, "shares_of_the_highest_filled_state_percent": {"O 2p": 97, "the rest": 3}, "shares_of_the_lowest_empty_state_percent": {"Hf 5d": 74, "Ca 3d": 25, "O 2p": 1}}, "ground_state": {"method": "r²SCAN", "program": "our DFT code", "energy_above_hull_meV_per_atom": 71, "magnetic_order": "none"}, "notes_on_the_results": {"notes": ["The remaining notes are on the crystal's structure and ground state.", "The crystal lies 71 meV per atom above another structure of this formula, one from the Materials Project in space group Pnma."]}, "run_times": {"this_property": ["Our DFT code, r²SCAN single point with density of states, 2 runs (10 atoms, 150 k-points, 1,400-point k-mesh for the density of states): 10 s each on 16 vCPUs (AMD EPYC).", "Of these, the runs added for the analysis of the shells (methods run: r²SCAN) used 2.7 vCPU-minutes.", "Of these, the runs added for the analysis of the band edges (methods run: r²SCAN) used 2.7 vCPU-minutes.", "A calculation may also rest on runs that weren't added for it."]}}